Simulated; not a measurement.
{"formula": "BaLaCuSe2S", "space_group": "Cmcm", "property": "dielectric response", "method": {"name": "r²SCAN perturbation theory for the field, and r²SCAN+rVV10 finite displacements for the vibrations, at 0 K", "program": "dft", "known_error": "In our tests against measurements, in r²SCAN, electronic permittivities over 5, in transition metals' compounds, were typically 16% too high (12 crystals), and static ones under 20 in those compounds were 13% off (10, mostly measured at room temperature)."}, "notes": ["In our tests on crystals that have gaps under 1.5 eV and no Pb or Bi, the electronic permittivity was up to 40% off.", "Our six compounds of Cu had electronic permittivities 15 to 38% too high.", "The indices and the reflectance, at normal incidence, hold well below the gap and above the vibrations, and the polarisability is by Clausius and Mossotti's relation. A single permittivity is a mean over directions, and the single index and the reflectance follow from the mean electronic permittivity. The principal indices are listed lowest first, and the birefringence is their spread.", "Tensors have x along a and y in the plane of a and b, and a Born tensor is that of the atom at its site's listed position, with a row for each direction of the field.", "The listed frequencies are harmonic, at Γ and transverse, with each degenerate set given once. Stability away from Γ wasn't calculated.", "The remaining notes are on the crystal's structure and ground state.", "r²SCAN+rVV10 puts Cu's and Ag's filled d levels too high, so such a compound's gap is typically 0.6 to 1.1 eV too narrow, and can close."], "values": {"static_permittivity": 13.9, "electronic_permittivity": 6.53, "ionic_permittivity": 7.35, "refractive_index": 2.56, "principal_refractive_indices": [2.461, 2.594, 2.608], "birefringence": 0.147, "reflectance_below_the_gap": 0.191, "electronic_polarisability_Å3_per_formula_unit": 24.4, "static_permittivity_tensor": [[14.3, 0, 0], [0, 12.3, 0], [0, 0, 15.0]], "electronic_permittivity_tensor": [[6.8, 0, 0], [0, 6.06, 0], [0, 0, 6.73]], "born_charges_e": [{"site": "Ba", "mean": 2.87, "tensor": [[2.64, 0, 0], [0, 3.41, 0], [0, 0, 2.57]]}, {"site": "La", "mean": 3.88, "tensor": [[4.3, 0, 0], [0, 2.63, 0.47], [0, 0.58, 4.7]]}, {"site": "Cu", "mean": 0.48, "tensor": [[0.61, 0, 0], [0, 0.44, 0], [0, 0, 0.38]]}, {"site": "Se", "mean": -2.37, "tensor": [[-2.66, 0, 0], [0, -2.26, 0.26], [0, 0.5, -2.18]]}, {"site": "S", "mean": -2.49, "tensor": [[-2.23, 0, 0], [0, -1.97, 0], [0, 0, -3.28]]}], "infrared_active_frequencies_cm-1": [57, 57, 86, 88, 89, 101, 109, 129, 144, 150, 172, 175, 175, 182, 218, 266], "permittivity_that_each_adds": [0.08, 0.23, 0.56, 0.04, 0.8, 0.38, 0.76, 0.01, 1.91, 0.73, 0.49, 0.2, 0.0, 0.4, 0.16, 0.61], "other_optical_frequencies_cm-1": [55, 62, 66, 68, 69, 94, 96, 133, 136, 140, 148, 157, 169, 170, 177, 217, 306], "highest_polar_longitudinal_frequency_cm-1": 306}, "structure": {"cell": {"a": 4.225, "b": 13.765, "c": 10.831}, "sites": [["Ba", "4c", 0, 0.2652, 0.25], ["La", "4a", 0, 0, 0], ["Cu", "4c", 0, 0.5321, 0.25], ["Se", "8f", 0, 0.3573, 0.5712], ["S", "4c", 0, 0.9379, 0.25]], "relaxed_in": "r²SCAN+rVV10", "starting_structure": "a calculated one from the Open Quantum Materials Database"}, "ground_state": {"method": "r²SCAN+rVV10", "program": "dft", "energy_above_hull_meV_per_atom": 2, "magnetic_order": "none"}, "notes_on_the_results": {"notes": ["Of the 7.35 that the ions add to the mean permittivity, 1.91 comes from the vibration at 144 cm⁻¹ (kinetic energy 57% Se and 38% La), 0.80 from that at 89 cm⁻¹ (43% Ba, 25% La and 23% Se) and 0.76 from that at 109 cm⁻¹ (60% Ba, 20% Se and 19% La). The lowest vibration that adds 0.1 or more is at 57 cm⁻¹ (38% La, 27% Se and 26% Ba), and adds 0.23. The polar vibrations' mean frequency, weighted by what each adds and taken over inverse squares, is 118 cm⁻¹.", "The lowest optical vibration's kinetic energy is 96% Cu, and the highest one's 98% S.", "The structure's symmetry forbids piezoelectricity."]}, "run_times": {"this_property": ["r²SCAN+rVV10 finite-difference Γ-point phonons with their ground state (12 atoms, 81 k-points): 56 s on 16 vCPUs (AMD EPYC).", "r²SCAN DFPT permittivity and Born charges with their ground state (12 atoms, 81 k-points, further k-points of its own for the field's response): 47 s on 16 vCPUs (AMD EPYC).", "Together these used 27 vCPU-minutes."]}}